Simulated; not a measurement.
{"formula": "C6H8N4O2", "space_group": "P2_1/c", "property": "Bader charges", "method": {"name": "r²SCAN+rVV10, with Bader's analysis of the density", "program": "our DFT code", "known_error": "In our tests on over 100 crystals, our DFT code's and VASP's mean charges of an element differed by 0.01 e in the median, and by about 0.3 e at most, in perchlorates, where our DFT code's match a calculation with all the electrons."}, "notes": ["Sites are numbered by element in the order of the structure's list, and are given only where an element's atoms differ by 0.05 e or more.", "A Bader charge is not an oxidation state: in a salt it's usually smaller, and in an alloy it also counts how the atoms share the space.", "Our own script averages the atoms' charges, and gives any maximum of the density on a bond between two like atoms of a non-metal or metalloid to those atoms."], "caution": "The crystal's structure or ground state is in some doubt; see the notes after the results.", "structure": {"cell": {"a": 3.492, "b": 12.875, "c": 6.871, "beta": 92.9}, "sites": [["C", "4e", 0.0708, 0.0609, 0.1709], ["C", "4e", 0.1348, 0.6058, 0.4842], ["C", "4e", 0.2183, 0.5477, 0.6569], ["H", "4e", 0.0084, 0.1738, 0.3822], ["H", "4e", 0.2744, 0.7452, 0.3562], ["H", "4e", 0.2937, 0.0684, 0.449], ["H", "4e", 0.5111, 0.7171, 0.5625], ["O", "4e", 0.4129, 0.5857, 0.7971], ["N", "4e", 0.1497, 0.1084, 0.3407], ["N", "4e", 0.2539, 0.7103, 0.4878]], "relaxed_in": "r²SCAN+rVV10", "starting_structure": "a measured one from the Crystallography Open Database"}, "values": {"mean_charges_e": {"C": 0.63, "H": 0.45, "O": -1.21, "N": -1.25}, "charges_of_unlike_sites_e": {"C1": 0.56, "C2": 0.4, "C3": 0.93, "H1": 0.48, "H2": 0.43, "H3": 0.5, "H4": 0.41, "N1": -1.31, "N2": -1.19}, "mean_basin_volumes_Å3": {"C": 6.9, "H": 2.9, "O": 15.9, "N": 14.4}}, "ground_state": {"method": "r²SCAN+rVV10", "program": "our DFT code", "energy_above_hull_meV_per_atom": 161, "magnetic_order": "none"}, "notes_on_the_results": {"notes": ["The remaining notes are on the crystal's structure and ground state.", "Its volume ends 6% smaller than in the measured structure from which it began. The calculation leaves out thermal and zero-point expansion.", "In our tests on crystals of molecules, so narrow a gap in r²SCAN+rVV10 was typically 25 to 40% narrower than HSE06's, which may itself be too narrow."]}, "run_times": {"this_property": ["Our DFT code, r²SCAN+rVV10 single point with Bader charges (40 atoms, 128 k-points): 18 s on 16 vCPUs (AMD EPYC)."]}}